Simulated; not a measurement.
{"formula": "Ca2CrO4Cl", "space_group": "Pbcm", "property": "magnetic ordering temperature, exchange couplings and magnons", "method": {"name": "r²SCAN+U (U = 1 eV on Cr) fit to collinear orders' energies, with a classical Monte Carlo", "program": "The DFT code and UppASD 6.0.2", "known_error": "On oxides and fluorides with a U it was mostly too low, and came within a quarter of the measured ordering temperature for 7 of 9 in our first test but only 1 of 11 in a second, where it gave 0.1 to 2 times the measured one, and it was far too high for a ferromagnetic iodide."}, "notes": ["These values belong to the calculated collinear order, which may well not be the real one, and another order would have others.", "The couplings are from the energies of collinear orders, with the relaxed crystal held. 12 runs were made, in cells of up to 64 atoms. The k-meshes have 24 to 36 points.", "The Curie–Weiss temperature is much rougher than an ordering temperature, and can have the wrong sign where couplings compete.", "A coupling's neighbours are the number of such pairs that an atom of its first site has, on average.", "With the same couplings, quantum spins S would have mean-field and Curie–Weiss temperatures (S + 1)/S times as large as these classical ones.", "With a U the couplings and magnons may still be too strong. Classical spins order too low, which can hide that in the temperature.", "The remaining notes are on the crystal's structure and ground state.", "r²SCAN+U can choose the wrong magnetic order, or give one to a crystal that really has none."], "caution": "The crystal's structure or ground state is in some doubt; see the notes after the results.", "values": {"curie_temperature_K": 2.1, "mean_field_temperature_K": 2.8, "curie_weiss_temperature_K": 2.8, "model_keeps_the_order": true, "magnon_bandwidth_meV": 2.6, "spin_wave_stiffness_meV_Å2": 7.1, "exchange_stiffness_pJ_per_m": 0.02, "mean_spins_with_what_they_induce_μB": {"Cr": 1.0}, "chief_couplings": [{"pair": "Cr–Cr", "distance_Å": 3.87, "neighbours": 2, "J_meV": 0.14}, {"pair": "Cr–Cr", "distance_Å": 5.48, "neighbours": 2, "J_meV": -0.03}, {"pair": "Cr–Cr", "distance_Å": 5.9, "neighbours": 2, "J_meV": 0.09}, {"pair": "Cr–Cr", "distance_Å": 6.24, "neighbours": 2, "J_meV": 0.04}, {"pair": "Cr–Cr", "distance_Å": 6.71, "neighbours": 4, "J_meV": 0.05}, {"pair": "Cr–Cr", "distance_Å": 7.1, "neighbours": 2, "J_meV": 0.02}]}, "structure": {"cell": {"a": 6.238, "b": 7.099, "c": 10.962}, "sites": [["Ca", "4c", 0.1192, 0.25, 0], ["Ca", "4d", 0.3602, 0.5294, 0.25], ["Cr", "4c", 0.6227, 0.25, 0], ["Cl", "4d", 0.0254, 0.8261, 0.25], ["O", "8e", 0.2104, 0.5693, 0.0333], ["O", "8e", 0.4565, 0.2368, 0.6227]], "relaxed_in": "r²SCAN+U (U = 1 eV on Cr)", "starting_structure": "a measured one from the Crystallography Open Database"}, "ground_state": {"method": "r²SCAN+U", "program": "dft", "energy_above_hull_meV_per_atom": 0, "magnetic_order": "ferromagnetic", "kind_of_order_is_decided_in_this_method": false}, "notes_on_the_results": {"notes": ["They are fitted to E = −Σ J e·e over pairs of unit vectors, so a positive J favours parallel spins. There are 6 couplings, out to 7.1 Å, which take in those of longer bonds. The fit misses the energies by 0.00 meV per spin, where those energies span 0.67 meV per spin.", "All of one atom's couplings add up to: Cr +0.72 meV.", "In the model this order is stable against every small turn, so no spiral, canting or other order lies lower.", "The magnons are from linear spin-wave theory without anisotropy. Their stiffness is the geometric mean of three principal values that run from 4.6 to 10 meV Å².", "The remaining notes are on the crystal's structure and ground state.", "The magnetic order is undecided, since the lowest states are too close to rank with confidence.", "The gap depends on the order: in r²SCAN+U and on the same k-points, another state, with opposed spins and no net moment, has a gap that is 0.06 eV wider.", "In our tests on oxides of tetravalent or pentavalent Cr, so narrow a gap in r²SCAN with a U was typically a quarter of HSE06's. So it may be several times too narrow, though the only one that we could set against measurement was too wide."]}, "run_times": {"this_property": ["r²SCAN+U single point, 12 runs (spin-polarised): from 20 s (32 atoms, 36 k-points) to 55 s (64 atoms, 3×3×3 k-mesh) on 16 vCPUs (AMD EPYC), summing to 7.5 min.", "UppASD, classical Heisenberg Monte Carlo temperature scan with the model's ground state and spin waves (4 spins and 28 couplings per cell, supercells of some thousands of spins): 25 s on 16 vCPUs (AMD EPYC).", "Together these used 2.1 vCPU-hours."]}}